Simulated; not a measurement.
{"formula": "MgHg3Te4", "space_group": "I-42m", "property": "band gap under pressure", "method": {"name": "r²SCAN+rVV10, from cells of slightly less and more volume with the shape and atoms relaxed, at 0 K", "program": "dft", "known_error": "In our tests of r²SCAN on nine mostly stiff crystals without moments, the gap's dE/d ln V was on average 1.0 eV from the measured one and its dE/dP 7 meV per GPa, though a soft crystal's error per GPa can be many times that."}, "notes": ["The remaining notes are on the crystal's structure and ground state.", "The ground state's two gaps alone don't show whether spin–orbit coupling has inverted the bands.", "With spin–orbit coupling a gap in r²SCAN+rVV10 is usually too narrow, unless the bands are inverted, so it needn't be nearer the real one than the gap without."], "caution": "Some of these results are doubtful; see the notes after them.", "structure": {"cell": {"a": 6.502, "c": 13.008}, "sites": [["Mg", "2a", 0, 0, 0], ["Hg", "2b", 0, 0, 0.5], ["Hg", "4d", 0, 0.5, 0.25], ["Te", "8i", 0.2471, 0.2471, 0.1236]], "relaxed_in": "r²SCAN+rVV10", "starting_structure": "a calculated one from the Alexandria database"}, "values": {"gap_slope_with_pressure_meV_per_GPa": 72.4, "gap_slope_with_log_volume_eV": -3.03, "least_direct_gap_slope_with_log_volume_eV": -3.03, "hydrostatic_bulk_modulus_GPa": 41.9}, "ground_state": {"method": "r²SCAN+rVV10", "program": "dft", "energy_above_hull_meV_per_atom": 13, "band_gap_eV": 0.41, "band_gap_with_spin_orbit_eV": 0.17, "magnetic_order": "none"}, "notes_on_the_results": {"notes": ["With 2% less and more volume (steps of 0.02 in ln V), and the shape and atoms relaxed, the pressure changes by +0.88 and −0.80 GPa, which is a bulk modulus of 41.9 GPa. Each 1% of volume changes a by 0.34% and c by 0.33%.", "The r²SCAN+rVV10 gap changes by +61 meV when squeezed and by −60 meV when stretched, so dE/d ln V is −3.03 eV and dE/dP is 72.4 meV per GPa.", "The gap stays direct, so the least direct gap has nearly the same slope.", "Spin–orbit coupling more than halves the gap in r²SCAN+rVV10, so these values, which leave it out, may be far off.", "The remaining notes are on the crystal's structure and ground state.", "In r²SCAN+rVV10, a gap as narrow as this crystal's is often half the real one, or less."]}, "run_times": {"this_property": ["r²SCAN+rVV10 relaxation in a fixed cell, 5 runs (8 atoms, 147 k-points): from 8 s to 10 s (both of those: 1 step) on 16 vCPUs (AMD EPYC), summing to 46 s.", "r²SCAN+rVV10 single point with band energies, 3 runs (8 atoms, bands at 31 k-points): from 18 s to 19 s (both of those: 75 k-points) on 4 vCPUs (AMD EPYC), summing to 56 s.", "Together these used 16 vCPU-minutes."]}}